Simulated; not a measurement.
{"material": "amorphous MgSiO₃ on GaAs", "family": "amorphous insulators on silicon, germanium and other cubic channels", "design": {"channel": "GaAs", "host": "Si", "guest": "Mg", "share": 0.5, "nitrogen": 0}, "what": "one periodic stack of amorphous MgSiO₃ and GaAs(001), with two interfaces", "formula": "Ga48Mg31As40O105Si31", "method": "A stack is periodic, with two abrupt interfaces on GaAs(001), and has no native oxide, interlayer, hydrogen or fixed charge. Both of the channel's faces end in Ga. The insulator has just enough extra anions to take the electrons of the faces' cut bonds. The insulator was melted and quenched between the faces by the learned potential PET-MAD, with every mass set to 25 u, under restraints that keep the channel whole, its back bonds free of anions, the anions apart and the film unpolarised. Then r²SCAN relaxed it for up to about eight steps at one k-point, with the channel's inner planes held, and lined up the two sides by the potentials at their atoms. The insulator's edges are medians over 6 cells of the glass alone, which PET-MAD quenched and r²SCAN relaxed. They are from PBE0 with 1/ε∞ of exact exchange, in one snapshot of PET-MAD's zero-point and 300 K vibrations. The channel's edges are HSE06's at r²SCAN's lattice, with the valence edge raised as spin–orbit coupling raises r²SCAN's. The code is our DFT code, but for the channel's lattice and spin–orbit shift and the glass's ε∞, which are VASP's.", "check_against_measurements": {"summary": "This method failed its check, against internal photoemission from one group on 12 channels and photoemission from seven groups on silicon. Between channels, a change in the insulator's conduction edge over the channel's valence edge was 0.68 eV off (root mean square), where 0.5 was allowed and predicting no change gives 0.70. A change of insulator was 0.69 eV off for electrons, against 0.64, and 0.87 for holes, against 0.92. Without silica, both were about twice as far off as predicting no change. Against internal photoemission, the conduction edges of insulators other than silica lay 0.5 eV too low on silicon, on average, and 0.5 eV too high on germanium. Barriers for holes were 0.7 eV too high on average, and Al₂O₃'s and HfO₂'s on silicon 0.9 to 2.3 eV too high. Nine of the alloy channels weren't compared, SiGe among them. The channel's gap, which the barrier for electrons subtracts, is unchecked, as are the density, the permittivity and the bonds.", "properties": {}}, "caveats": ["The potential feels no long-range field, and it sets where the ions near the interface end up, and so the interface's dipole. Melting eight pairs again in r²SCAN moved their mean barriers by up to 0.7 eV, and the standard errors leave that out.", "A stack has a gap if r²SCAN gives it over 0.3 eV at its one k-point. The others are averaged in, and the mean is unsound if they are the majority.", "By our own rule, a cell is partly crystallised if its cations' strongest Bragg peak is over half a perfect crystal's. Glassy ones have 0.15 to 0.4 of it, and some lie between.", "The hybrid's gaps of these glasses can miss those of real films by about 2 eV either way. Silica's is 9.9 eV against a measured 8.9 (Afanas'ev and Stesmans, 2000)."], "this_stack": {"electron_barrier_ev": 2.526, "hole_barrier_ev": 4.104, "r2scan_gap_at_one_k_point_ev": 1.569}, "mean_of_all_stacks": {"electron_barrier_ev": 2.687, "hole_barrier_ev": 3.942, "percent_with_a_gap": 100.0}, "partly_crystallised": false, "strongest_bragg_peak_of_the_cations": 0.183, "mean_atom_of_the_channel_faces": {"bonds_to_insulator_anions": 2.0, "bonds_to_insulator_cations": 0.125, "bonds_along_the_face": 0.0, "share_with_under_four_bonds": 0.062}, "largest_force_left_ev_angstrom": 0.162, "quench_ps": 13.8, "structure_from_learned_potential": {"lattice_angstrom": [[11.336, 0.0, 0.0], [0.0, 11.336, 0.0], [0.0, 0.0, 32.986]], "sites_fractional": [["Ga", 0.9726, 0.941, 0.4352], ["Ga", 0.2762, 0.2867, 0.4242], ["Ga", 0.0157, 0.5149, 0.4248], ["Ga", 0.2831, 0.7851, 0.4305], ["Ga", 0.5041, 0.9907, 0.4236], ["Ga", 0.7244, 0.2005, 0.435], ["Ga", 0.5366, 0.5587, 0.4386], ["Ga", 0.7516, 0.7419, 0.4276], ["As", 0.1319, 0.382, 0.3827], ["As", 0.379, 0.1316, 0.3874], ["As", 0.1264, 0.872, 0.3885], ["As", 0.3865, 0.6334, 0.3891], ["As", 0.6237, 0.3753, 0.3978], ["As", 0.8751, 0.1072, 0.3912], ["As", 0.6322, 0.871, 0.383], ["As", 0.8715, 0.6176, 0.3841], ["Ga", 0.9972, 0.2451, 0.3455], ["Ga", 0.2465, 0.0023, 0.345], ["Ga", 0.0003, 0.7481, 0.3443], ["Ga", 0.26, 0.5083, 0.3431], ["Ga", 0.5046, 0.2589, 0.3457], ["Ga", 0.7529, 0.0014, 0.3428], ["Ga", 0.5014, 0.7512, 0.3425], ["Ga", 0.7463, 0.4904, 0.3452], ["As", 0.125, 0.125, 0.3007], ["As", 0.375, 0.375, 0.3007], ["As", 0.125, 0.625, 0.3007], ["As", 0.375, 0.875, 0.3007], ["As", 0.625, 0.125, 0.3007], ["As", 0.875, 0.375, 0.3007], ["As", 0.625, 0.625, 0.3007], ["As", 0.875, 0.875, 0.3007], ["Ga", 0.0, 0.0, 0.2578], ["Ga", 0.25, 0.25, 0.2578], ["Ga", 0.0, 0.5, 0.2578], ["Ga", 0.25, 0.75, 0.2578], ["Ga", 0.5, 0.0, 0.2578], ["Ga", 0.75, 0.25, 0.2578], ["Ga", 0.5, 0.5, 0.2578], ["Ga", 0.75, 0.75, 0.2578], ["As", 0.125, 0.375, 0.2148], ["As", 0.375, 0.125, 0.2148], ["As", 0.125, 0.875, 0.2148], ["As", 0.375, 0.625, 0.2148], ["As", 0.625, 0.375, 0.2148], ["As", 0.875, 0.125, 0.2148], ["As", 0.625, 0.875, 0.2148], ["As", 0.875, 0.625, 0.2148], ["Ga", 0.0, 0.25, 0.1718], ["Ga", 0.25, 0.0, 0.1718], ["Ga", 0.0, 0.75, 0.1718], ["Ga", 0.25, 0.5, 0.1718], ["Ga", 0.5, 0.25, 0.1718], ["Ga", 0.75, 0.0, 0.1718], ["Ga", 0.5, 0.75, 0.1718], ["Ga", 0.75, 0.5, 0.1718], ["As", 0.125, 0.125, 0.1289], ["As", 0.375, 0.375, 0.1289], ["As", 0.125, 0.625, 0.1289], ["As", 0.375, 0.875, 0.1289], ["As", 0.625, 0.125, 0.1289], ["As", 0.875, 0.375, 0.1289], ["As", 0.625, 0.625, 0.1289], ["As", 0.875, 0.875, 0.1289], ["Ga", 0.9957, 0.0046, 0.085], ["Ga", 0.2414, 0.2586, 0.084], ["Ga", 0.0097, 0.49, 0.0881], ["Ga", 0.25, 0.7519, 0.0845], ["Ga", 0.499, 0.0014, 0.0873], ["Ga", 0.7487, 0.2512, 0.085], ["Ga", 0.5009, 0.5006, 0.0841], ["Ga", 0.7491, 0.7507, 0.0857], ["As", 0.1318, 0.3917, 0.0387], ["As", 0.3849, 0.1381, 0.0442], ["As", 0.1323, 0.8917, 0.0432], ["As", 0.3788, 0.6252, 0.0404], ["As", 0.6323, 0.3811, 0.0383], ["As", 0.8631, 0.125, 0.0402], ["As", 0.6188, 0.8779, 0.0434], ["As", 0.8869, 0.6198, 0.0491], ["Ga", 0.9876, 0.2679, 0.0045], ["Ga", 0.2925, 0.9976, 0.0009], ["Ga", 0.0284, 0.7312, 0.0099], ["Ga", 0.2605, 0.5547, 0.9829], ["Ga", 0.5244, 0.2357, 0.9977], ["Ga", 0.7138, 0.0141, 0.9974], ["Ga", 0.4799, 0.7756, 0.9987], ["Ga", 0.7827, 0.4954, 0.0009], ["O", 0.2657, 0.3867, 0.6372], ["O", 0.4809, 0.6912, 0.8751], ["O", 0.9639, 0.1087, 0.5614], ["O", 0.5122, 0.5558, 0.6261], ["O", 0.2873, 0.6038, 0.669], ["O", 0.0867, 0.6339, 0.7495], ["Mg", 0.8642, 0.3532, 0.6086], ["Si", 0.4518, 0.1071, 0.8313], ["Mg", 0.5967, 0.5436, 0.7788], ["Mg", 0.7055, 0.1515, 0.6536], ["O", 0.936, 0.8815, 0.5739], ["O", 0.1606, 0.3351, 0.8284], ["O", 0.724, 0.9882, 0.7767], ["Mg", 0.9183, 0.825, 0.5131], ["Mg", 0.3616, 0.8898, 0.7734], ["O", 0.3043, 0.2976, 0.7713], ["Mg", 0.2226, 0.7937, 0.9435], ["O", 0.9837, 0.0371, 0.6361], ["Si", 0.373, 0.2696, 0.7297], ["Mg", 0.965, 0.1914, 0.8718], ["Mg", 0.6249, 0.7254, 0.5248], ["Si", 0.1511, 0.6557, 0.4938], ["Si", 0.5761, 0.311, 0.7138], ["O", 0.2815, 0.4149, 0.9533], ["Si", 0.5584, 0.765, 0.7111], ["O", 0.3389, 0.0293, 0.5417], ["O", 0.8638, 0.0604, 0.832], ["Mg", 0.6811, 0.2709, 0.8286], ["O", 0.0902, 0.4897, 0.6809], ["O", 0.9392, 0.7634, 0.9639], ["O", 0.9177, 0.5415, 0.8313], ["O", 0.2967, 0.1449, 0.6144], ["O", 0.6976, 0.1666, 0.8771], ["Mg", 0.0099, 0.4124, 0.8019], ["O", 0.804, 0.4318, 0.8944], ["Si", 0.853, 0.9605, 0.7955], ["Si", 0.4552, 0.6761, 0.8266], ["O", 0.8636, 0.1883, 0.6829], ["O", 0.0353, 0.2871, 0.6083], ["Si", 0.7448, 0.9173, 0.6871], ["O", 0.118, 0.1515, 0.7815], ["O", 0.9718, 0.4259, 0.7442], ["Mg", 0.0118, 0.6113, 0.5782], ["O", 0.5297, 0.7709, 0.6605], ["Si", 0.0061, 0.9926, 0.5898], ["O", 0.4392, 0.5424, 0.8104], ["Si", 0.5902, 0.6733, 0.6276], ["O", 0.6929, 0.9325, 0.8712], ["O", 0.6188, 0.1203, 0.5357], ["O", 0.7453, 0.8965, 0.6385], ["O", 0.0864, 0.9444, 0.9423], ["O", 0.5487, 0.8929, 0.513], ["Mg", 0.232, 0.4037, 0.5783], ["Mg", 0.6816, 0.8165, 0.9174], ["Si", 0.3403, 0.4616, 0.5005], ["O", 0.8153, 0.2313, 0.4826], ["O", 0.343, 0.3564, 0.8828], ["O", 0.4513, 0.0648, 0.8787], ["O", 0.1366, 0.1335, 0.8925], ["O", 0.6167, 0.0692, 0.4596], ["Mg", 0.1883, 0.238, 0.6505], ["Mg", 0.8457, 0.3554, 0.709], ["O", 0.8396, 0.4447, 0.657], ["O", 0.0048, 0.9812, 0.4865], ["O", 0.6382, 0.5472, 0.5481], ["O", 0.693, 0.4509, 0.8224], ["O", 0.7505, 0.2205, 0.5977], ["O", 0.8773, 0.9557, 0.7003], ["O", 0.877, 0.3156, 0.8304], ["O", 0.6115, 0.1189, 0.9723], ["O", 0.1022, 0.6322, 0.4482], ["Si", 0.0394, 0.2322, 0.5635], ["Si", 0.2507, 0.0892, 0.572], ["O", 0.7637, 0.6004, 0.9591], ["O", 0.3568, 0.8657, 0.9782], ["Mg", 0.9174, 0.9216, 0.9397], ["O", 0.9728, 0.386, 0.4545], ["O", 0.3371, 0.7629, 0.8154], ["O", 0.1957, 0.9318, 0.7576], ["O", 0.5883, 0.2719, 0.6678], ["Si", 0.8197, 0.4453, 0.845], ["O", 0.2465, 0.8402, 0.8845], ["O", 0.9808, 0.9631, 0.7714], ["Si", 0.0192, 0.5456, 0.7202], ["O", 0.5735, 0.7213, 0.8042], ["O", 0.6853, 0.368, 0.7362], ["Si", 0.1985, 0.5151, 0.6484], ["Mg", 0.4461, 0.2135, 0.6331], ["O", 0.0609, 0.1746, 0.9674], ["Mg", 0.3694, 0.9009, 0.5064], ["O", 0.0662, 0.084, 0.7085], ["Si", 0.22, 0.7404, 0.8498], ["O", 0.2138, 0.5309, 0.5077], ["Si", 0.9195, 0.4231, 0.9243], ["O", 0.4925, 0.5027, 0.9235], ["O", 0.7541, 0.9198, 0.956], ["Mg", 0.084, 0.7888, 0.7705], ["O", 0.5718, 0.0841, 0.6137], ["O", 0.5025, 0.1984, 0.737], ["O", 0.4767, 0.2811, 0.9443], ["O", 0.8732, 0.8176, 0.4521], ["O", 0.9711, 0.5574, 0.9267], ["Si", 0.126, 0.0809, 0.9397], ["O", 0.4426, 0.545, 0.483], ["O", 0.3712, 0.4262, 0.5466], ["O", 0.6553, 0.0279, 0.6933], ["Mg", 0.5183, 0.4551, 0.5757], ["Si", 0.8508, 0.5887, 0.6566], ["O", 0.1782, 0.2116, 0.5524], ["O", 0.013, 0.3362, 0.9038], ["O", 0.4497, 0.3922, 0.7166], ["O", 0.4817, 0.8676, 0.7325], ["Si", 0.4624, 0.6435, 0.9213], ["O", 0.2684, 0.0708, 0.9497], ["O", 0.0924, 0.7682, 0.8289], ["O", 0.6057, 0.762, 0.5886], ["O", 0.8026, 0.6943, 0.5377], ["Mg", 0.6554, 0.8658, 0.8162], ["O", 0.1485, 0.5402, 0.6023], ["Mg", 0.5617, 0.1492, 0.9151], ["O", 0.8859, 0.0612, 0.9055], ["Si", 0.4011, 0.3914, 0.9262], ["O", 0.2345, 0.6031, 0.8588], ["Mg", 0.4366, 0.5455, 0.6826], ["O", 0.0502, 0.692, 0.5257], ["O", 0.9267, 0.6686, 0.6253], ["O", 0.2529, 0.7596, 0.4868], ["O", 0.8338, 0.7332, 0.8967], ["O", 0.5399, 0.6285, 0.724], ["O", 0.1461, 0.6674, 0.9792], ["O", 0.1468, 0.993, 0.5833], ["O", 0.9002, 0.6136, 0.7024], ["Si", 0.7772, 0.0483, 0.8742], ["Si", 0.8906, 0.3542, 0.4918], ["Mg", 0.8143, 0.7814, 0.5995], ["O", 0.6977, 0.8059, 0.7137], ["Si", 0.7791, 0.549, 0.5409], ["O", 0.3035, 0.1299, 0.8267], ["Si", 0.6214, 0.182, 0.5798], ["O", 0.4788, 0.9965, 0.8002], ["Si", 0.8755, 0.6617, 0.9371], ["Mg", 0.3073, 0.4623, 0.8372], ["O", 0.3215, 0.3471, 0.4712], ["Si", 0.9445, 0.0701, 0.6818], ["Mg", 0.2882, 0.0139, 0.8885], ["Si", 0.097, 0.0343, 0.754], ["O", 0.8847, 0.3798, 0.9712], ["O", 0.7191, 0.6437, 0.6463], ["Si", 0.2216, 0.2266, 0.8036], ["O", 0.8065, 0.4661, 0.5007], ["O", 0.3329, 0.6539, 0.9398], ["O", 0.5499, 0.7306, 0.9472], ["O", 0.3853, 0.9064, 0.4474], ["Si", 0.6369, 0.0049, 0.5065], ["O", 0.8403, 0.827, 0.8118], ["O", 0.6416, 0.6681, 0.4608], ["O", 0.5246, 0.221, 0.8204], ["O", 0.7693, 0.9605, 0.5127], ["Mg", 0.9266, 0.7117, 0.8444], ["Mg", 0.5808, 0.9144, 0.6202], ["O", 0.8688, 0.4953, 0.574], ["Mg", 0.5744, 0.0252, 0.7467], ["O", 0.9744, 0.3142, 0.5303], ["Mg", 0.8862, 0.0829, 0.5083], ["Mg", 0.1808, 0.3125, 0.9001], ["O", 0.3005, 0.2109, 0.6948], ["O", 0.5286, 0.2877, 0.5853]]}, "structure_after_r2scan": {"lattice_angstrom": [[11.336, 0.0, 0.0], [0.0, 11.336, 0.0], [0.0, 0.0, 32.986]], "sites_fractional": [["Ga", 0.9639, 0.9387, 0.4349], ["Ga", 0.27, 0.2821, 0.4248], ["Ga", 0.0098, 0.4989, 0.4244], ["Ga", 0.2754, 0.7771, 0.4281], ["Ga", 0.4991, 0.982, 0.4222], ["Ga", 0.7123, 0.1887, 0.4337], ["Ga", 0.5298, 0.5499, 0.4381], ["Ga", 0.7473, 0.7338, 0.427], ["As", 0.1294, 0.3751, 0.3816], ["As", 0.376, 0.1287, 0.3882], ["As", 0.1201, 0.8702, 0.3885], ["As", 0.3827, 0.6279, 0.3885], ["As", 0.6192, 0.3688, 0.3977], ["As", 0.8694, 0.1034, 0.3909], ["As", 0.6299, 0.8647, 0.3825], ["As", 0.8706, 0.6112, 0.3845], ["Ga", 0.9928, 0.2405, 0.3453], ["Ga", 0.2439, 0.9994, 0.3452], ["Ga", 0.9973, 0.7448, 0.3443], ["Ga", 0.2574, 0.5051, 0.3429], ["Ga", 0.5013, 0.2562, 0.3455], ["Ga", 0.7497, 0.9974, 0.3424], ["Ga", 0.4982, 0.7475, 0.342], ["Ga", 0.7432, 0.4873, 0.3452], ["As", 0.125, 0.125, 0.3007], ["As", 0.375, 0.375, 0.3007], ["As", 0.125, 0.625, 0.3007], ["As", 0.375, 0.875, 0.3007], ["As", 0.625, 0.125, 0.3007], ["As", 0.875, 0.375, 0.3007], ["As", 0.625, 0.625, 0.3007], ["As", 0.875, 0.875, 0.3007], ["Ga", 0.0, 0.0, 0.2578], ["Ga", 0.25, 0.25, 0.2578], ["Ga", 0.0, 0.5, 0.2578], ["Ga", 0.25, 0.75, 0.2578], ["Ga", 0.5, 0.0, 0.2578], ["Ga", 0.75, 0.25, 0.2578], ["Ga", 0.5, 0.5, 0.2578], ["Ga", 0.75, 0.75, 0.2578], ["As", 0.125, 0.375, 0.2148], ["As", 0.375, 0.125, 0.2148], ["As", 0.125, 0.875, 0.2148], ["As", 0.375, 0.625, 0.2148], ["As", 0.625, 0.375, 0.2148], ["As", 0.875, 0.125, 0.2148], ["As", 0.625, 0.875, 0.2148], ["As", 0.875, 0.625, 0.2148], ["Ga", 0.0, 0.25, 0.1718], ["Ga", 0.25, 0.0, 0.1718], ["Ga", 0.0, 0.75, 0.1718], ["Ga", 0.25, 0.5, 0.1718], ["Ga", 0.5, 0.25, 0.1718], ["Ga", 0.75, 0.0, 0.1718], ["Ga", 0.5, 0.75, 0.1718], ["Ga", 0.75, 0.5, 0.1718], ["As", 0.125, 0.125, 0.1289], ["As", 0.375, 0.375, 0.1289], ["As", 0.125, 0.625, 0.1289], ["As", 0.375, 0.875, 0.1289], ["As", 0.625, 0.125, 0.1289], ["As", 0.875, 0.375, 0.1289], ["As", 0.625, 0.625, 0.1289], ["As", 0.875, 0.875, 0.1289], ["Ga", 0.9941, 0.0068, 0.084], ["Ga", 0.2421, 0.2581, 0.084], ["Ga", 0.0037, 0.4972, 0.0886], ["Ga", 0.2487, 0.752, 0.0855], ["Ga", 0.4961, 0.0037, 0.0868], ["Ga", 0.7494, 0.2498, 0.0837], ["Ga", 0.5019, 0.4983, 0.0847], ["Ga", 0.746, 0.7533, 0.0858], ["As", 0.127, 0.3952, 0.0411], ["As", 0.3782, 0.1343, 0.0422], ["As", 0.127, 0.885, 0.0435], ["As", 0.3784, 0.6248, 0.0432], ["As", 0.6267, 0.3769, 0.0372], ["As", 0.8634, 0.125, 0.0369], ["As", 0.6158, 0.8788, 0.0435], ["As", 0.8792, 0.6225, 0.0483], ["Ga", 0.9849, 0.277, 0.0035], ["Ga", 0.2813, 0.9862, 0.0019], ["Ga", 0.018, 0.7328, 0.0076], ["Ga", 0.2491, 0.5419, 0.9914], ["Ga", 0.5172, 0.2311, 0.9953], ["Ga", 0.7056, 0.0146, 0.9956], ["Ga", 0.4789, 0.7698, 0.0001], ["Ga", 0.7774, 0.493, 0.001], ["O", 0.2322, 0.419, 0.6312], ["O", 0.4543, 0.6917, 0.8792], ["O", 0.9533, 0.0855, 0.5632], ["O", 0.4735, 0.544, 0.6231], ["O", 0.2734, 0.596, 0.6817], ["O", 0.0417, 0.6178, 0.7542], ["Mg", 0.8621, 0.3382, 0.606], ["Si", 0.4263, 0.1053, 0.8274], ["Mg", 0.561, 0.5484, 0.7848], ["Mg", 0.6976, 0.132, 0.6519], ["O", 0.9325, 0.8553, 0.5753], ["O", 0.1489, 0.3407, 0.8151], ["O", 0.6966, 0.9728, 0.7749], ["Mg", 0.9095, 0.8196, 0.5118], ["Mg", 0.3386, 0.8759, 0.7745], ["O", 0.2542, 0.244, 0.7526], ["Mg", 0.2286, 0.7713, 0.9465], ["O", 0.9841, 0.0081, 0.637], ["Si", 0.3564, 0.247, 0.72], ["Mg", 0.9528, 0.1878, 0.8692], ["Mg", 0.6157, 0.7028, 0.522], ["Si", 0.1434, 0.6505, 0.4943], ["Si", 0.5663, 0.2716, 0.7163], ["O", 0.2776, 0.4076, 0.9594], ["Si", 0.5363, 0.748, 0.7106], ["O", 0.3347, 0.0034, 0.5387], ["O", 0.8407, 0.0459, 0.8281], ["Mg", 0.6623, 0.2618, 0.8113], ["O", 0.0592, 0.5086, 0.6795], ["O", 0.9403, 0.7648, 0.9588], ["O", 0.8907, 0.5331, 0.8299], ["O", 0.2879, 0.1384, 0.6049], ["O", 0.6713, 0.1661, 0.8676], ["Mg", 0.9882, 0.4143, 0.7981], ["O", 0.7839, 0.4235, 0.8928], ["Si", 0.8237, 0.9407, 0.7942], ["Si", 0.4201, 0.6727, 0.8316], ["O", 0.8554, 0.1641, 0.6794], ["O", 0.0327, 0.2705, 0.6031], ["Si", 0.7269, 0.899, 0.6856], ["O", 0.0793, 0.1304, 0.7872], ["O", 0.9465, 0.4087, 0.7404], ["Mg", 0.9947, 0.6355, 0.5813], ["O", 0.5057, 0.7538, 0.6601], ["Si", 0.0027, 0.97, 0.5899], ["O", 0.4039, 0.5387, 0.816], ["Si", 0.5622, 0.6541, 0.6271], ["O", 0.6665, 0.9331, 0.871], ["O", 0.6061, 0.1026, 0.5348], ["O", 0.7253, 0.8789, 0.6369], ["O", 0.0245, 0.9931, 0.9625], ["O", 0.545, 0.8728, 0.5108], ["Mg", 0.248, 0.5029, 0.5787], ["Mg", 0.663, 0.8148, 0.9165], ["Si", 0.3365, 0.46, 0.5022], ["O", 0.7959, 0.2208, 0.4814], ["O", 0.3078, 0.3533, 0.8872], ["O", 0.4247, 0.0703, 0.8757], ["O", 0.1131, 0.1228, 0.8951], ["O", 0.6123, 0.0534, 0.4591], ["Mg", 0.1885, 0.2561, 0.6334], ["Mg", 0.8296, 0.3225, 0.7071], ["O", 0.8226, 0.4227, 0.6559], ["O", 0.9935, 0.9779, 0.4865], ["O", 0.6388, 0.5274, 0.5501], ["O", 0.6693, 0.4432, 0.8194], ["O", 0.743, 0.203, 0.5956], ["O", 0.8606, 0.9338, 0.6983], ["O", 0.858, 0.3082, 0.8271], ["O", 0.6057, 0.1182, 0.9691], ["O", 0.1023, 0.6069, 0.45], ["Si", 0.0332, 0.2081, 0.5594], ["Si", 0.2404, 0.0667, 0.5658], ["O", 0.7577, 0.6021, 0.9609], ["O", 0.3545, 0.8575, 0.9797], ["Mg", 0.8941, 0.9258, 0.937], ["O", 0.9611, 0.368, 0.4524], ["O", 0.3044, 0.7611, 0.8206], ["O", 0.1717, 0.9164, 0.7617], ["O", 0.5899, 0.2577, 0.6692], ["Si", 0.7954, 0.4329, 0.8428], ["O", 0.2121, 0.8371, 0.8903], ["O", 0.9536, 0.9362, 0.7712], ["Si", 0.9817, 0.5373, 0.7202], ["O", 0.5354, 0.7182, 0.8073], ["O", 0.6786, 0.2907, 0.7446], ["Si", 0.1768, 0.5396, 0.6528], ["Mg", 0.4354, 0.1899, 0.6306], ["O", 0.0917, 0.2198, 0.9655], ["Mg", 0.3663, 0.8803, 0.5029], ["O", 0.0474, 0.0626, 0.7118], ["Si", 0.1875, 0.7382, 0.8546], ["O", 0.2154, 0.5381, 0.5162], ["Si", 0.903, 0.4218, 0.9209], ["O", 0.4827, 0.4913, 0.921], ["O", 0.7372, 0.9099, 0.9565], ["Mg", 0.0562, 0.7751, 0.7731], ["O", 0.5624, 0.0671, 0.6128], ["O", 0.4727, 0.1606, 0.7299], ["O", 0.4621, 0.2729, 0.9425], ["O", 0.8676, 0.8121, 0.4513], ["O", 0.9541, 0.5563, 0.9226], ["Si", 0.1065, 0.0906, 0.9442], ["O", 0.438, 0.5445, 0.484], ["O", 0.37, 0.4241, 0.5479], ["O", 0.6389, 0.0104, 0.6918], ["Mg", 0.5176, 0.4359, 0.5763], ["Si", 0.816, 0.5676, 0.6572], ["O", 0.1599, 0.1704, 0.542], ["O", 0.9987, 0.3374, 0.8999], ["O", 0.4478, 0.3665, 0.7205], ["O", 0.4587, 0.8494, 0.7325], ["Si", 0.4538, 0.6319, 0.924], ["O", 0.2444, 0.0464, 0.9501], ["O", 0.0624, 0.7625, 0.8321], ["O", 0.589, 0.7418, 0.5885], ["O", 0.7937, 0.6818, 0.5372], ["Mg", 0.6179, 0.865, 0.8171], ["O", 0.1431, 0.6077, 0.6098], ["Mg", 0.5472, 0.1477, 0.9103], ["O", 0.8578, 0.0647, 0.9017], ["Si", 0.3857, 0.3856, 0.9269], ["O", 0.2062, 0.6028, 0.8655], ["Mg", 0.4213, 0.522, 0.6853], ["O", 0.0407, 0.6893, 0.5247], ["O", 0.8825, 0.6551, 0.6261], ["O", 0.2441, 0.7523, 0.4847], ["O", 0.8117, 0.7315, 0.8967], ["O", 0.5203, 0.6131, 0.7261], ["O", 0.1382, 0.6568, 0.9818], ["O", 0.1425, 0.9679, 0.5817], ["O", 0.8587, 0.5976, 0.7035], ["Si", 0.7523, 0.0494, 0.8692], ["Si", 0.8786, 0.3387, 0.4898], ["Mg", 0.7891, 0.7723, 0.5959], ["O", 0.6754, 0.7891, 0.712], ["Si", 0.779, 0.5351, 0.5411], ["O", 0.2804, 0.1318, 0.8221], ["Si", 0.6133, 0.1644, 0.5787], ["O", 0.4552, 0.9854, 0.8001], ["Si", 0.8641, 0.6626, 0.9359], ["Mg", 0.2676, 0.4579, 0.842], ["O", 0.307, 0.3542, 0.471], ["Si", 0.9357, 0.0457, 0.681], ["Mg", 0.2632, 0.0143, 0.8895], ["Si", 0.0693, 0.0153, 0.7577], ["O", 0.8785, 0.381, 0.9694], ["O", 0.6776, 0.6045, 0.65], ["Si", 0.1929, 0.2165, 0.7963], ["O", 0.8019, 0.4549, 0.5], ["O", 0.3301, 0.636, 0.9464], ["O", 0.5442, 0.7185, 0.9488], ["O", 0.3813, 0.8946, 0.4445], ["Si", 0.6299, 0.9879, 0.5058], ["O", 0.8043, 0.8104, 0.812], ["O", 0.6378, 0.6566, 0.4598], ["O", 0.4988, 0.2153, 0.8119], ["O", 0.7629, 0.9479, 0.5145], ["Mg", 0.8964, 0.7006, 0.8443], ["Mg", 0.5608, 0.8966, 0.6194], ["O", 0.8753, 0.4844, 0.5724], ["Mg", 0.5513, 0.0031, 0.7441], ["O", 0.9564, 0.2844, 0.5275], ["Mg", 0.874, 0.0774, 0.5093], ["Mg", 0.16, 0.3139, 0.919], ["O", 0.3129, 0.2246, 0.6754], ["O", 0.5222, 0.2707, 0.5854]]}, "definitions": "The barrier for holes is the channel's valence edge less the insulator's, and that for electrons is the insulator's conduction edge less the channel's. By our own rule, the glass's valence edge passes over one filled level for every 20 anions, which in oxides usually puts it 0.2 to 0.7 eV under the highest, and with nitrogen can put it further. Its conduction edge passes over up to as many empty levels that are spread over fewer than ten atoms.", "run_times": ["r²SCAN and HSE06 on the channel's crystal in our DFT code (8 atoms): 46 s on 16 vCPUs (Intel Xeon).", "melt, quench and vibrations of the glass with PET-MAD, 6 runs (120 atoms): 3,242 to 4,259 s each on 4 vCPUs (AMD EPYC).", "r²SCAN relaxation of the glass in our DFT code, 6 runs (120 atoms): 161 to 710 s each on 16 vCPUs (Intel Xeon).", "levels of the glass in our DFT code, once with HSE06 and twice with dielectric-dependent PBE0, 6 runs (120 atoms): 285 to 844 s each on 16 vCPUs (AMD EPYC, Intel Xeon).", "melt and quench of the insulator on the channel with PET-MAD, 10 runs (255 atoms): 648 to 1,406 s each on 16 vCPUs (AMD EPYC, Intel Xeon).", "r²SCAN relaxation of the stack in our DFT code, 10 runs (255 atoms): 219 to 550 s each on 16 vCPUs (AMD EPYC, Intel Xeon)."]}